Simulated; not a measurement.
{"material": "amorphous Al₅₄Y₂₄Si₂₂ oxide", "family": "amorphous high-κ oxides", "design": {"base": "Al", "second": "Si", "second_percent": 22, "third": "Y", "third_percent": 24, "fourth": null, "fourth_percent": 0, "nitrogen": 0}, "nominal_atomic_percent": {"Al": 20.69, "O": 61.69, "Si": 8.43, "Y": 9.2}, "method": "One cell of this glass, which learned potentials quenched from the melt and DFT then relaxed. One cell's values scatter about the glass's. Springs kept the hot anions from pairing. So fast a quench leaves more disorder than a real glass has, and the composition may really crystallise or unmix. VASP then calculated the cells in r²SCAN+rVV10 at one k-point, without spin. A learned potential proposes how the ions follow a strain or a field, and directions in which it slides are pinned. That can leave one cell's modulus a fifth too high. The moduli are Voigt's averages, an upper bound. Neighbours are counted within 1.32 times the cation's usual distance to its three nearest anions, and their means are over the cations. The mean bond length averages each kind of bond's median. The formation energy is from the elements' crystals and molecules, with no correction. The electrons' responses are plain r²SCAN's. The spectrum is of independent electrons on a finer mesh, with the empty bands raised by HSE06's shift. Tauc's line is fitted where α is 30,000 to 200,000 per cm, and no gap is given where it ends well below the cells' lowest transitions. The index is at 633 nm, from ε∞ in a finite field, with that spectrum's dispersion.", "check_against_measurements": {"summary": "Against measurements on dense films and bulk glasses of oxides and oxynitrides, this method's mean error, and its root-mean-square error in a change, were: density 1% low and 5% (45 cases); Young's modulus 18% low and 21% (29 cases); index 1% high and 3% (34 cases); dielectric constant κ 3% low and 37% (76 cases); Tauc gap 13% low and 23% (31 cases, and 1 with no value). Over amorphous materials of all sorts, they were 1% high and 2% for 50 bond lengths, and 1% high and 13% for 53 coordination numbers. No formation energy or thermal conductivity was compared.", "properties": {"density": {"bar": "met", "least_change_taken_as_resolved": "12%"}, "Young's modulus": {"bar": "missed, with an error in a change of 21% (23% among films), against a bar of 11% and 64% for predicting no change", "least_change_taken_as_resolved": "26%"}, "refractive index": {"bar": "missed, with an error in a change of 4.1% among films, against a bar of 3.5% and 19% for predicting no change", "least_change_taken_as_resolved": "7%"}, "dielectric constant κ": {"bar": "missed, with an error in a change of 37% (45% among films), against a bar of 15% and 90% for predicting no change", "least_change_taken_as_resolved": "57%"}, "Tauc gap": {"bar": "missed, with an error in a change of 23%, against a bar of 9% and 39% for predicting no change", "least_change_taken_as_resolved": "26%"}, "mean bond length": {"bar": "missed, with an error in a change of 2.7% among films, against a bar of 2% and 22% for predicting no change", "least_change_taken_as_resolved": "4%"}, "mean coordination number": {"bar": "missed, with an error in a change of 13% (15% among films), against a bar of 10% and 69% for predicting no change", "least_change_taken_as_resolved": "17%"}}}, "atoms_in_the_cell": {"Al": 21, "O": 61, "Si": 8, "Y": 9}, "density_g_per_cm3": 3.416, "youngs_modulus_gpa": 125.253, "mean_coordination": 4.895, "mean_bond_length_angstrom": 1.938, "formation_energy_ev_per_atom": -3.327, "static_dielectric_constant": 8.278, "refractive_index": 1.692, "tauc_gap_ev": 5.867, "bulk_modulus_gpa": 95.826, "shear_modulus_gpa": 48.845, "electronic_dielectric_constant": 2.813, "hse06_gap_between_levels_at_gamma_ev": 5.333, "failures": [], "structure_from_the_learned_potential": {"cubic_cell_side_angstrom": 10.772, "positions_angstrom": {"Al": [[5.399, 0.684, 2.458], [7.473, 3.024, 8.944], [5.165, 6.673, 4.361], [0.243, 6.99, 6.984], [5.468, 8.225, 6.742], [4.016, 8.922, 2.491], [2.974, 3.199, 6.755], [10.479, 6.848, 0.23], [5.712, 7.301, 10.092], [10.173, 4.466, 8.743], [9.971, 9.184, 8.987], [8.382, 8.301, 1.093], [8.298, 6.295, 2.981], [4.649, 9.811, 8.524], [6.152, 4.24, 4.318], [6.573, 10.187, 0.456], [6.895, 9.204, 3.985], [9.621, 1.361, 9.717], [2.115, 8.788, 7.692], [7.884, 5.183, 0.085], [7.114, 0.091, 8.094]], "O": [[10.569, 2.746, 9.224], [3.74, 9.115, 6.938], [8.935, 1.011, 2.971], [1.565, 10.324, 7.043], [3.428, 10.099, 3.637], [2.966, 3.191, 8.527], [2.773, 9.167, 1.233], [3.694, 0.545, 8.853], [7.663, 8.068, 2.848], [5.752, 2.948, 8.522], [4.075, 7.293, 3.061], [8.591, 9.563, 7.844], [5.239, 8.075, 8.614], [4.603, 6.611, 6.155], [9.624, 5.498, 4.014], [5.35, 9.786, 1.738], [9.628, 7.614, 6.115], [0.535, 3.582, 4.594], [6.902, 1.497, 6.797], [6.837, 8.37, 0.192], [8.48, 4.115, 8.032], [7.244, 7.478, 6.788], [10.442, 5.41, 7.273], [6.986, 5.862, 4.361], [6.039, 10.568, 9.573], [0.418, 8.188, 8.236], [3.364, 4.26, 0.054], [8.126, 9.602, 5.246], [2.75, 8.84, 9.374], [1.965, 1.691, 0.166], [9.461, 6.958, 1.67], [1.639, 2.143, 6.511], [1.993, 7.166, 6.653], [9.696, 1.549, 0.669], [7.613, 5.1, 1.837], [9.659, 5.372, 10.3], [4.693, 4.959, 3.701], [4.349, 2.203, 6.266], [6.323, 0.108, 3.838], [1.161, 4.802, 9.535], [4.083, 7.149, 0.247], [2.814, 4.736, 6.074], [8.088, 1.33, 8.97], [1.493, 1.119, 4.219], [3.986, 1.578, 1.946], [5.963, 9.96, 7.128], [10.581, 10.754, 9.346], [1.451, 7.081, 0.308], [6.633, 5.877, 9.949], [9.96, 1.61, 5.724], [6.297, 3.994, 6.102], [8.352, 10.11, 1.044], [0.111, 10.228, 1.885], [5.675, 8.322, 4.848], [7.745, 3.455, 10.573], [6.916, 2.815, 3.762], [6.405, 1.212, 1.058], [1.309, 4.965, 2.455], [9.542, 8.211, 10.352], [3.393, 5.781, 8.428], [10.046, 3.575, 2.24]], "Si": [[9.552, 0.256, 1.712], [0.605, 2.065, 5.196], [5.79, 2.661, 6.906], [3.228, 6.075, 6.816], [2.746, 4.604, 9.349], [2.715, 8.069, 0.02], [10.77, 4.491, 3.368], [8.386, 8.603, 6.489]], "Y": [[0.675, 3.394, 0.534], [8.317, 5.505, 6.289], [8.032, 1.149, 4.911], [3.162, 0.105, 5.624], [3.388, 5.533, 1.972], [4.281, 1.957, 10.49], [1.594, 1.095, 8.62], [7.963, 2.783, 1.853], [2.053, 0.388, 2.175]]}}, "structure_relaxed_by_dft": {"cubic_cell_side_angstrom": 10.766, "positions_angstrom": {"Al": [[5.393, 0.689, 2.456], [7.466, 3.02, 8.944], [5.167, 6.672, 4.353], [0.249, 6.981, 6.97], [5.465, 8.225, 6.732], [4.008, 8.922, 2.487], [2.973, 3.189, 6.76], [10.463, 6.838, 0.223], [5.698, 7.289, 10.079], [10.173, 4.459, 8.733], [9.967, 9.177, 8.978], [8.365, 8.289, 1.083], [8.288, 6.295, 2.983], [4.658, 9.812, 8.51], [6.153, 4.239, 4.328], [6.568, 10.182, 0.452], [6.89, 9.202, 3.977], [9.618, 1.36, 9.714], [2.115, 8.783, 7.682], [7.876, 5.175, 0.087], [7.119, 0.09, 8.092]], "O": [[10.568, 2.741, 9.215], [3.741, 9.118, 6.929], [8.924, 0.989, 2.97], [1.564, 10.324, 7.039], [3.421, 10.098, 3.633], [2.972, 3.187, 8.532], [2.768, 9.16, 1.226], [3.701, 0.542, 8.861], [7.656, 8.063, 2.845], [5.743, 2.935, 8.527], [4.084, 7.291, 3.05], [8.591, 9.562, 7.834], [5.234, 8.072, 8.603], [4.605, 6.613, 6.148], [9.615, 5.504, 4.012], [5.334, 9.79, 1.729], [9.625, 7.61, 6.113], [0.554, 3.61, 4.61], [6.909, 1.5, 6.802], [6.815, 8.359, 0.197], [8.475, 4.11, 8.031], [7.234, 7.482, 6.783], [10.439, 5.406, 7.267], [6.981, 5.866, 4.366], [6.047, 10.554, 9.563], [0.416, 8.187, 8.216], [3.372, 4.264, 0.059], [8.128, 9.595, 5.231], [2.737, 8.836, 9.362], [1.965, 1.694, 0.169], [9.442, 6.943, 1.66], [1.638, 2.138, 6.514], [2.0, 7.161, 6.653], [9.698, 1.547, 0.672], [7.603, 5.093, 1.841], [9.649, 5.355, 10.295], [4.697, 4.954, 3.698], [4.347, 2.192, 6.267], [6.317, 0.11, 3.833], [1.161, 4.8, 9.523], [4.075, 7.141, 0.232], [2.82, 4.727, 6.079], [8.081, 1.326, 8.978], [1.482, 1.139, 4.207], [3.984, 1.594, 1.953], [5.967, 9.959, 7.117], [10.575, 10.742, 9.355], [1.436, 7.08, 0.295], [6.612, 5.856, 9.948], [9.94, 1.646, 5.719], [6.284, 3.999, 6.112], [8.346, 10.097, 1.03], [0.116, 10.206, 1.879], [5.673, 8.323, 4.841], [7.746, 3.445, 10.574], [6.94, 2.822, 3.783], [6.404, 1.212, 1.057], [1.305, 4.975, 2.452], [9.522, 8.196, 10.332], [3.405, 5.781, 8.428], [10.048, 3.558, 2.257]], "Si": [[9.55, 0.245, 1.705], [0.605, 2.085, 5.198], [5.786, 2.656, 6.908], [3.237, 6.07, 6.815], [2.75, 4.604, 9.347], [2.706, 8.062, 0.013], [0.0, 4.498, 3.373], [8.383, 8.602, 6.479]], "Y": [[0.668, 3.396, 0.539], [8.307, 5.505, 6.301], [8.03, 1.142, 4.908], [3.153, 0.113, 5.616], [3.389, 5.524, 1.977], [4.28, 1.967, 10.482], [1.598, 1.086, 8.631], [7.963, 2.775, 1.86], [2.046, 0.393, 2.17]]}}, "run_times": ["melt and quench on the learned potential PET-MAD-S 1.6 (with VASP's single points, to correct its pressure), 6 runs (99 to 102 atoms): 6,634 to 8,161 s each on 4 vCPUs (AMD EPYC).", "r²SCAN+rVV10 relaxation in VASP, 6 runs (99 to 102 atoms): 194 to 888 s each on 16 vCPUs (AMD EPYC, Intel Xeon).", "r²SCAN response to a field in VASP, 4 runs (99 to 102 atoms): 1,050 to 1,844 s each on 16 vCPUs (AMD EPYC).", "r²SCAN+rVV10 force constants in VASP, 4 runs (99 to 102 atoms): 456 to 683 s each on 16 vCPUs (AMD EPYC, Intel Xeon).", "r²SCAN+rVV10 elastic constants in VASP, 6 runs (99 to 102 atoms): 777 to 1,169 s each on 16 vCPUs (AMD EPYC).", "HSE06 levels in VASP, 4 runs (99 to 102 atoms): 123 to 199 s each on 16 vCPUs (AMD EPYC, Intel Xeon).", "r²SCAN optical spectrum in VASP, 4 runs (99 to 102 atoms): 312 to 690 s each on 16 vCPUs (AMD EPYC).", "r²SCAN response to a field in VASP (again, by damped steps, as the Born charges had missed their sum rule) (102 atoms): 2,470 s on 16 vCPUs (AMD EPYC)."]}